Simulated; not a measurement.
{"material": "amorphous Mg₀.₉P₀.₁O₁.₁₅ on Si", "family": "amorphous insulators on silicon, germanium and other cubic channels", "design": {"channel": "Si", "host": "Mg", "guest": "P", "share": 0.1, "nitrogen": 0}, "what": "one cell of amorphous Mg₀.₉P₀.₁O₁.₁₅", "formula": "Mg54O69P6", "method": "Quenched from the melt with the learned potential PET-MAD, which also gave the vibrations, and relaxed with its cell in r²SCAN (our DFT code). The gap with vibrations is from one snapshot, so its difference from the gap at rest is noisy. A gap is at Γ. It passes over one filled level for every 20 anions, and up to as many empty ones that are spread over fewer than ten atoms. The optical permittivity is from r²SCAN in VASP.", "check_against_measurements": {"summary": "This method failed its check, against internal photoemission from one group on 12 channels and photoemission from seven groups on silicon. Between channels, a change in the insulator's conduction edge over the channel's valence edge was 0.68 eV off (root mean square), where 0.5 was allowed and predicting no change gives 0.70. A change of insulator was 0.69 eV off for electrons, against 0.64, and 0.87 for holes, against 0.92. Without silica, both were about twice as far off as predicting no change. Against internal photoemission, the conduction edges of insulators other than silica lay 0.5 eV too low on silicon, on average, and 0.5 eV too high on germanium. Barriers for holes were 0.7 eV too high on average, and Al₂O₃'s and HfO₂'s on silicon 0.9 to 2.3 eV too high. Nine of the alloy channels weren't compared, SiGe among them. The channel's gap, which the barrier for electrons subtracts, is unchecked, as are the density, the permittivity and the bonds.", "properties": {}}, "caveats": ["By our own rule, a cell is partly crystallised if its cations' strongest Bragg peak is over half a perfect crystal's. Glassy ones have 0.15 to 0.4 of it, and some lie between.", "The hybrid's gaps of these glasses can miss those of real films by about 2 eV either way. Silica's is 9.9 eV against a measured 8.9 (Afanas'ev and Stesmans, 2000)."], "quench_ps": 14.4, "partly_crystallised": false, "density_g_cm3": 2.748, "optical_permittivity_zz": 2.683, "gap_ev": {"r2scan": 3.569, "hse06": 4.571, "dielectric_dependent_pbe0": 6.473, "dielectric_dependent_pbe0_with_vibrations": 6.456}, "cations": {"Mg": {"anions_around": 4.352, "median_bond_angstrom": 2.006}, "P": {"anions_around": 4.0, "median_bond_angstrom": 1.542}}, "largest_force_left_ev_angstrom": 0.058, "structure_from_learned_potential": {"lattice_angstrom": [[11.619, 0.0, 0.0], [0.0, 11.619, 0.0], [0.0, 0.0, 11.619]], "sites_fractional": [["O", 0.997, 0.7977, 0.4374], ["Mg", 0.5029, 0.2723, 0.7034], ["O", 0.1072, 0.1669, 0.617], ["Mg", 0.6889, 0.9181, 0.0574], ["O", 0.6545, 0.5234, 0.4009], ["O", 0.1361, 0.7681, 0.2725], ["O", 0.9994, 0.9696, 0.2655], ["O", 0.3451, 0.2953, 0.5638], ["Mg", 0.2604, 0.6778, 0.1949], ["Mg", 0.5922, 0.1463, 0.4179], ["O", 0.9569, 0.6595, 0.272], ["O", 0.3903, 0.1913, 0.1618], ["O", 0.4873, 0.7071, 0.7762], ["O", 0.602, 0.658, 0.5922], ["Mg", 0.7674, 0.2165, 0.2532], ["O", 0.5574, 0.6044, 0.1628], ["Mg", 0.0247, 0.0225, 0.6116], ["O", 0.2431, 0.8606, 0.8565], ["Mg", 0.121, 0.2125, 0.4459], ["Mg", 0.946, 0.354, 0.489], ["Mg", 0.9983, 0.1351, 0.2439], ["Mg", 0.4768, 0.5527, 0.3131], ["Mg", 0.8067, 0.7092, 0.2175], ["Mg", 0.7931, 0.7053, 0.9858], ["Mg", 0.1891, 0.3151, 0.6326], ["Mg", 0.6598, 0.6996, 0.4373], ["O", 0.8992, 0.2487, 0.8696], ["Mg", 0.3085, 0.1112, 0.2817], ["Mg", 0.2633, 0.6851, 0.4742], ["Mg", 0.8814, 0.92, 0.3847], ["O", 0.7734, 0.6153, 0.8169], ["O", 0.4675, 0.4063, 0.4268], ["O", 0.496, 0.3717, 0.1538], ["O", 0.1036, 0.6171, 0.4249], ["Mg", 0.7135, 0.2619, 0.6678], ["O", 0.4045, 0.7504, 0.5846], ["O", 0.8943, 0.7476, 0.6809], ["O", 0.5915, 0.1746, 0.5847], ["O", 0.3819, 0.751, 0.0817], ["Mg", 0.6111, 0.0643, 0.8695], ["Mg", 0.9061, 0.0823, 0.9284], ["O", 0.1461, 0.1936, 0.1723], ["O", 0.274, 0.8565, 0.4386], ["O", 0.5474, 0.9725, 0.4503], ["Mg", 0.3429, 0.0006, 0.8324], ["Mg", 0.4439, 0.3517, 0.9656], ["Mg", 0.5435, 0.0136, 0.6159], ["Mg", 0.6273, 0.4709, 0.1001], ["O", 0.1309, 0.4445, 0.2039], ["Mg", 0.2489, 0.7275, 0.9548], ["O", 0.1239, 0.3707, 0.7774], ["O", 0.9628, 0.2119, 0.3885], ["O", 0.6347, 0.7699, 0.9723], ["O", 0.9733, 0.5579, 0.7621], ["P", 0.3826, 0.3048, 0.4372], ["O", 0.6529, 0.9467, 0.7373], ["P", 0.5124, 0.2384, 0.1457], ["O", 0.8666, 0.2561, 0.6066], ["O", 0.879, 0.9854, 0.5433], ["Mg", 0.2381, 0.2721, 0.8721], ["Mg", 0.5691, 0.4762, 0.5507], ["O", 0.8957, 0.2494, 0.1473], ["Mg", 0.7318, 0.2392, 0.9396], ["Mg", 0.1819, 0.4964, 0.9985], ["Mg", 0.5185, 0.7582, 0.2028], ["O", 0.2799, 0.3248, 0.3532], ["O", 0.7238, 0.4015, 0.9772], ["P", 0.0472, 0.7098, 0.352], ["O", 0.3835, 0.3304, 0.8052], ["Mg", 0.6493, 0.9395, 0.3208], ["O", 0.8345, 0.5874, 0.1004], ["O", 0.1534, 0.6487, 0.0682], ["O", 0.4815, 0.9674, 0.9234], ["O", 0.8254, 0.831, 0.1035], ["O", 0.2011, 0.0747, 0.4038], ["O", 0.7444, 0.0605, 0.9746], ["O", 0.1108, 0.3797, 0.4989], ["O", 0.9347, 0.7324, 0.8904], ["Mg", 0.5098, 0.6565, 0.0034], ["O", 0.86, 0.4667, 0.4009], ["O", 0.3108, 0.5871, 0.3317], ["O", 0.7124, 0.3081, 0.4097], ["Mg", 0.1723, 0.9296, 0.3131], ["Mg", 0.1814, 0.0701, 0.0591], ["P", 0.7424, 0.4281, 0.3607], ["O", 0.1841, 0.6759, 0.6337], ["Mg", 0.8185, 0.9306, 0.6935], ["O", 0.4304, 0.1897, 0.3953], ["O", 0.2227, 0.1046, 0.893], ["O", 0.6259, 0.4063, 0.6858], ["O", 0.9514, 0.028, 0.7692], ["Mg", 0.2702, 0.8149, 0.6938], ["Mg", 0.3924, 0.5031, 0.8065], ["Mg", 0.1445, 0.553, 0.7391], ["O", 0.0087, 0.4418, 0.0124], ["Mg", 0.9735, 0.203, 0.7256], ["O", 0.7533, 0.0726, 0.351], ["Mg", 0.4384, 0.8488, 0.444], ["Mg", 0.176, 0.4709, 0.3648], ["Mg", 0.0482, 0.7688, 0.5988], ["O", 0.2765, 0.3594, 0.0126], ["O", 0.6319, 0.2129, 0.807], ["O", 0.5155, 0.5058, 0.9267], ["Mg", 0.0132, 0.5763, 0.1291], ["Mg", 0.4158, 0.9294, 0.0827], ["P", 0.8938, 0.6636, 0.7862], ["O", 0.2765, 0.979, 0.1729], ["Mg", 0.8408, 0.1396, 0.4814], ["O", 0.7537, 0.8044, 0.3494], ["O", 0.5995, 0.1898, 0.2299], ["Mg", 0.9733, 0.899, 0.1169], ["Mg", 0.048, 0.3207, 0.1242], ["O", 0.0353, 0.9985, 0.0016], ["Mg", 0.8475, 0.4168, 0.0852], ["Mg", 0.9735, 0.402, 0.8564], ["O", 0.5483, 0.2186, 0.0198], ["O", 0.2549, 0.5792, 0.8642], ["Mg", 0.2552, 0.9968, 0.5451], ["Mg", 0.663, 0.4784, 0.8363], ["O", 0.1349, 0.9103, 0.6457], ["O", 0.3786, 0.9807, 0.6662], ["Mg", 0.5681, 0.8413, 0.8382], ["Mg", 0.1055, 0.9668, 0.8428], ["Mg", 0.2657, 0.3261, 0.176], ["O", 0.7344, 0.4115, 0.2285], ["O", 0.4309, 0.5462, 0.6448], ["O", 0.5643, 0.9157, 0.1756], ["P", 0.4836, 0.6681, 0.6504], ["O", 0.512, 0.7224, 0.3641]]}, "structure_after_r2scan": {"lattice_angstrom": [[11.651, -0.319, 0.163], [-0.319, 11.681, 0.037], [0.163, 0.037, 11.565]], "sites_fractional": [["O", 0.9865, 0.7797, 0.4365], ["Mg", 0.5077, 0.272, 0.7027], ["O", 0.1115, 0.1678, 0.6141], ["Mg", 0.6871, 0.9194, 0.054], ["O", 0.6726, 0.5329, 0.4102], ["O", 0.1318, 0.7734, 0.2707], ["O", 0.9965, 0.9697, 0.2718], ["O", 0.3524, 0.2985, 0.5617], ["Mg", 0.2512, 0.6817, 0.1948], ["Mg", 0.5969, 0.152, 0.4239], ["O", 0.9485, 0.668, 0.2505], ["O", 0.3915, 0.1892, 0.1657], ["O", 0.4727, 0.714, 0.777], ["O", 0.5944, 0.6662, 0.5953], ["Mg", 0.7611, 0.227, 0.2572], ["O", 0.5513, 0.6054, 0.1603], ["Mg", 0.0285, 0.0213, 0.6152], ["O", 0.2332, 0.8575, 0.8541], ["Mg", 0.1354, 0.2128, 0.4397], ["Mg", 0.9592, 0.3527, 0.488], ["Mg", 0.99, 0.1347, 0.2421], ["Mg", 0.468, 0.5597, 0.3118], ["Mg", 0.7927, 0.7089, 0.2166], ["Mg", 0.7738, 0.7077, 0.9809], ["Mg", 0.1969, 0.3167, 0.6305], ["Mg", 0.6571, 0.7041, 0.4396], ["O", 0.9106, 0.2441, 0.8759], ["Mg", 0.3423, 0.092, 0.2941], ["Mg", 0.2505, 0.6847, 0.4702], ["Mg", 0.8862, 0.9075, 0.3936], ["O", 0.7738, 0.609, 0.8254], ["O", 0.4696, 0.4202, 0.4212], ["O", 0.5104, 0.3657, 0.1396], ["O", 0.0905, 0.6062, 0.4034], ["Mg", 0.7155, 0.2681, 0.6555], ["O", 0.3972, 0.7448, 0.5825], ["O", 0.9102, 0.7389, 0.7035], ["O", 0.5883, 0.1715, 0.5899], ["O", 0.381, 0.749, 0.0797], ["Mg", 0.6038, 0.0759, 0.8759], ["Mg", 0.9097, 0.0812, 0.933], ["O", 0.1331, 0.194, 0.1607], ["O", 0.2737, 0.8557, 0.436], ["O", 0.539, 0.9771, 0.4455], ["Mg", 0.3382, 0.9986, 0.832], ["Mg", 0.4519, 0.3479, 0.9642], ["Mg", 0.5384, 0.0118, 0.6157], ["Mg", 0.6411, 0.4831, 0.1032], ["O", 0.1626, 0.4367, 0.1951], ["Mg", 0.25, 0.7255, 0.9504], ["O", 0.1267, 0.3649, 0.7772], ["O", 0.9768, 0.2128, 0.3885], ["O", 0.6261, 0.7761, 0.967], ["O", 0.9736, 0.5445, 0.7736], ["P", 0.3887, 0.3109, 0.4337], ["O", 0.6469, 0.9545, 0.7356], ["P", 0.5163, 0.2335, 0.1384], ["O", 0.8724, 0.2513, 0.6064], ["O", 0.8817, 0.9831, 0.5453], ["Mg", 0.2395, 0.269, 0.8739], ["Mg", 0.5674, 0.4851, 0.553], ["O", 0.892, 0.255, 0.1535], ["Mg", 0.7444, 0.239, 0.937], ["Mg", 0.1877, 0.4951, 0.0253], ["Mg", 0.5147, 0.7589, 0.1987], ["O", 0.286, 0.3218, 0.3528], ["O", 0.7271, 0.3959, 0.98], ["P", 0.0374, 0.7032, 0.3404], ["O", 0.3884, 0.3237, 0.804], ["Mg", 0.6503, 0.9463, 0.3199], ["O", 0.8037, 0.5886, 0.0951], ["O", 0.1484, 0.6544, 0.0672], ["O", 0.4734, 0.9679, 0.9211], ["O", 0.8177, 0.8303, 0.0989], ["O", 0.2136, 0.0743, 0.4034], ["O", 0.7438, 0.0603, 0.9696], ["O", 0.1231, 0.3828, 0.499], ["O", 0.9415, 0.7043, 0.9153], ["Mg", 0.5042, 0.6516, 0.9996], ["O", 0.8706, 0.4612, 0.4048], ["O", 0.3076, 0.5974, 0.3318], ["O", 0.7054, 0.3147, 0.4208], ["Mg", 0.1703, 0.9326, 0.3138], ["Mg", 0.1811, 0.0688, 0.0628], ["P", 0.7485, 0.4327, 0.3703], ["O", 0.1745, 0.6731, 0.6301], ["Mg", 0.8112, 0.9527, 0.7009], ["O", 0.4434, 0.2015, 0.3939], ["O", 0.2225, 0.1007, 0.8931], ["O", 0.629, 0.4083, 0.678], ["O", 0.953, 0.0283, 0.7726], ["Mg", 0.265, 0.8153, 0.6902], ["Mg", 0.3871, 0.4945, 0.8134], ["Mg", 0.1467, 0.549, 0.742], ["O", 0.0041, 0.4515, 0.0238], ["Mg", 0.981, 0.2076, 0.725], ["O", 0.7505, 0.0854, 0.3557], ["Mg", 0.4365, 0.8432, 0.4422], ["Mg", 0.1841, 0.4696, 0.3571], ["Mg", 0.0442, 0.7648, 0.5981], ["O", 0.285, 0.3595, 0.009], ["O", 0.6429, 0.2226, 0.8061], ["O", 0.5192, 0.5052, 0.9203], ["Mg", 0.984, 0.6175, 0.0692], ["Mg", 0.4148, 0.9275, 0.0816], ["P", 0.9004, 0.6489, 0.801], ["O", 0.2789, 0.9786, 0.1738], ["Mg", 0.8524, 0.1355, 0.4801], ["O", 0.7509, 0.8116, 0.3476], ["O", 0.6014, 0.1863, 0.2207], ["Mg", 0.9667, 0.898, 0.1253], ["Mg", 0.0462, 0.3301, 0.1363], ["O", 0.0313, 0.9943, 0.0055], ["Mg", 0.8456, 0.4172, 0.0931], ["Mg", 0.9827, 0.3967, 0.8685], ["O", 0.5428, 0.2038, 0.0116], ["O", 0.2539, 0.5745, 0.8691], ["Mg", 0.2586, 0.994, 0.5431], ["Mg", 0.665, 0.4659, 0.8357], ["O", 0.1323, 0.9079, 0.6405], ["O", 0.3744, 0.9746, 0.6658], ["Mg", 0.558, 0.8479, 0.8372], ["Mg", 0.1026, 0.9643, 0.8471], ["Mg", 0.2683, 0.3093, 0.1717], ["O", 0.7376, 0.415, 0.2379], ["O", 0.4251, 0.5442, 0.6511], ["O", 0.5626, 0.9179, 0.1754], ["P", 0.4737, 0.6695, 0.6529], ["O", 0.5153, 0.7235, 0.3624]]}, "run_times": ["r²SCAN and HSE06 on the channel's crystal in our DFT code (8 atoms): 26 s on 16 vCPUs (Intel Xeon).", "melt, quench and vibrations of the glass with PET-MAD, 6 runs (129 atoms): 1,423 to 2,950 s each on 4 vCPUs (AMD EPYC, Intel Xeon).", "r²SCAN relaxation of the glass in our DFT code, 6 runs (129 atoms): 160 to 413 s each on 16 vCPUs (Intel Xeon).", "levels of the glass in our DFT code, once with HSE06 and twice with dielectric-dependent PBE0, 6 runs (129 atoms): 601 to 779 s each on 16 vCPUs (Intel Xeon).", "melt and quench of the insulator on the channel with PET-MAD, 10 runs (243 atoms): 564 to 1,978 s each on 16 vCPUs (AMD EPYC, Intel Xeon).", "r²SCAN relaxation of the stack in our DFT code, 10 runs (243 atoms): 98 to 463 s each on 16 vCPUs (AMD EPYC, Intel Xeon)."]}